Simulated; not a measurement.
{"material": "amorphous Al₀.₇La₀.₃O₁.₅ on 4H-SiC", "family": "amorphous insulators on GaN and silicon carbide", "design": {"channel": "4H-SiC", "host": "Al", "guest": "La", "share": 0.3, "nitrogen": 0}, "what": "one cell of amorphous Al₀.₇La₀.₃O₁.₅", "formula": "Al31La13O66", "method": "Quenched from the melt with the learned potential PET-MAD, which also gave the vibrations, and relaxed with its cell in r²SCAN (our DFT code). The gap with vibrations is from one snapshot, so its difference from the gap at rest is noisy. A gap is at Γ. It passes over one filled level for every 20 anions, and up to as many empty ones that are spread over fewer than ten atoms. Our DFT code is version 0.2.0, and VASP is version 6.6.1, in our patched build r10. PET-MAD gives forces in two ways, as the gradient of its energy and by a quicker direct prediction, which needn't agree with it. This cell was quenched with the gradient, and the glasses in the method's own check against measurements with the direct forces. The optical permittivity is from r²SCAN in VASP.", "check_against_measurements": {"summary": "Barriers for holes were compared with 18 photoemission values from three groups, mostly of simple oxides on GaN. A change of insulator within one group's values was 0.63 eV off, against 1.03 eV for predicting no change, but among the metal oxides alone it was hardly better than predicting no change. Barriers for electrons failed the same check (1.6 eV off, no better than no change), and oxynitrides, the interface's own dipole and the other properties are unchecked.", "properties": {"barrier for holes": {"bar": "missed, with an error in a change of 0.63 eV, where 0.5 was allowed and predicting no change gives 1.03", "least_change_taken_as_resolved": "0.65 eV"}}, "failed": {"barrier for electrons": "an error in a change of 1.63 eV, against a bar of 0.50 and 1.60 for predicting no change"}}, "known_limit": "Against 12 measured cases on GaN and SiC, ten of this method's conduction edges were within about 0.8 eV, as often high as low. MgO's was about 3 eV too low, and that of an oxide of Al and Ti 1.5 eV too high. So a change in the barrier for electrons between insulators was no better than predicting none.", "caveats": ["By our own rule, a cell is partly crystallised if its cations' strongest Bragg peak is over half a perfect crystal's. Glassy ones have 0.15 to 0.4 of it, and some lie between.", "The hybrid's gaps of these glasses can miss those of real films by about 2 eV either way. Silica's is 9.9 eV against a measured 8.9 (Afanas'ev and Stesmans, 2000), and MgO's barriers on GaN are 2.3 eV for holes and 0.1 for electrons, against a measured 1.2 and 2.8 (Supardan and colleagues, 2019)."], "quench_ps": 13.8, "partly_crystallised": false, "density_g_cm3": 4.157, "optical_permittivity_zz": 3.136, "gap_ev": {"r2scan": 4.454, "hse06": 5.582, "dielectric_dependent_pbe0": 6.978, "dielectric_dependent_pbe0_with_vibrations": 6.702}, "cations": {"Al": {"anions_around": 4.226, "median_bond_angstrom": 1.774}, "La": {"anions_around": 7.077, "median_bond_angstrom": 2.516}}, "largest_force_left_ev_angstrom": 0.044, "structure_from_learned_potential": {"lattice_angstrom": [[11.421, 0.0, 0.0], [0.0, 11.421, 0.0], [0.0, 0.0, 11.421]], "sites_fractional": [["O", 0.6515, 0.1907, 0.6115], ["Al", 0.7822, 0.9038, 0.4121], ["O", 0.2809, 0.4242, 0.4676], ["O", 0.2605, 0.8232, 0.0445], ["Al", 0.9937, 0.1566, 0.4712], ["O", 0.5469, 0.525, 0.7965], ["Al", 0.3196, 0.3863, 0.3255], ["O", 0.0302, 0.1186, 0.3259], ["O", 0.269, 0.5813, 0.6405], ["Al", 0.2023, 0.5678, 0.1847], ["O", 0.6433, 0.7931, 0.8179], ["La", 0.6426, 0.6465, 0.6475], ["O", 0.797, 0.2424, 0.9628], ["La", 0.4698, 0.8452, 0.4629], ["O", 0.8809, 0.8975, 0.765], ["O", 0.5068, 0.5147, 0.0308], ["O", 0.2785, 0.9176, 0.4921], ["Al", 0.7133, 0.1539, 0.8607], ["Al", 0.1605, 0.3358, 0.9342], ["O", 0.0751, 0.8519, 0.657], ["O", 0.5832, 0.2288, 0.8525], ["Al", 0.7787, 0.3681, 0.4824], ["Al", 0.7992, 0.1271, 0.5989], ["O", 0.7435, 0.4419, 0.614], ["Al", 0.2977, 0.7282, 0.2925], ["O", 0.2192, 0.0509, 0.6739], ["O", 0.3457, 0.2476, 0.6471], ["O", 0.1589, 0.4603, 0.845], ["Al", 0.5785, 0.4896, 0.397], ["Al", 0.1777, 0.5967, 0.9092], ["O", 0.8028, 0.7979, 0.9985], ["O", 0.3543, 0.6764, 0.4253], ["La", 0.9719, 0.6994, 0.0965], ["O", 0.6577, 0.8413, 0.3431], ["O", 0.3492, 0.6209, 0.1892], ["La", 0.9838, 0.127, 0.8737], ["O", 0.046, 0.905, 0.1509], ["La", 0.1444, 0.3997, 0.6437], ["O", 0.9804, 0.5183, 0.5961], ["Al", 0.3351, 0.6853, 0.7296], ["O", 0.9083, 0.386, 0.7986], ["Al", 0.9697, 0.0172, 0.2236], ["Al", 0.1077, 0.8354, 0.813], ["O", 0.7948, 0.6057, 0.7757], ["O", 0.6591, 0.5136, 0.243], ["O", 0.0756, 0.7058, 0.8794], ["O", 0.4943, 0.9251, 0.0413], ["Al", 0.2805, 0.1605, 0.7583], ["Al", 0.4523, 0.2269, 0.9318], ["O", 0.3745, 0.8579, 0.2674], ["O", 0.2674, 0.0344, 0.1207], ["O", 0.7225, 0.0074, 0.5147], ["O", 0.3295, 0.234, 0.2864], ["Al", 0.4991, 0.5663, 0.1737], ["La", 0.5343, 0.344, 0.6747], ["O", 0.8306, 0.6855, 0.256], ["O", 0.212, 0.2695, 0.0634], ["O", 0.3307, 0.6181, 0.8713], ["O", 0.6831, 0.117, 0.1595], ["O", 0.629, 0.6351, 0.4286], ["O", 0.4953, 0.5005, 0.5378], ["O", 0.1384, 0.5688, 0.0514], ["La", 0.4775, 0.9199, 0.8244], ["Al", 0.8794, 0.3829, 0.9469], ["O", 0.0134, 0.3227, 0.9935], ["O", 0.8246, 0.3171, 0.1967], ["Al", 0.8166, 0.4742, 0.2202], ["Al", 0.4325, 0.4991, 0.899], ["Al", 0.8657, 0.4921, 0.7], ["O", 0.4594, 0.4495, 0.2931], ["O", 0.9738, 0.5122, 0.2158], ["O", 0.9357, 0.1136, 0.1046], ["O", 0.87, 0.8127, 0.5054], ["O", 0.4587, 0.7424, 0.6624], ["O", 0.8421, 0.4654, 0.3841], ["Al", 0.9318, 0.897, 0.6208], ["Al", 0.8037, 0.1935, 0.1112], ["Al", 0.5835, 0.0741, 0.5432], ["La", 0.291, 0.1299, 0.4814], ["O", 0.8462, 0.959, 0.2864], ["O", 0.822, 0.143, 0.7516], ["O", 0.2634, 0.8241, 0.7564], ["La", 0.562, 0.2318, 0.2678], ["O", 0.1142, 0.2355, 0.5168], ["O", 0.8238, 0.4981, 0.0355], ["O", 0.4978, 0.9846, 0.6302], ["O", 0.3812, 0.3557, 0.8816], ["O", 0.5011, 0.0966, 0.416], ["Al", 0.1593, 0.9355, 0.0531], ["Al", 0.311, 0.1824, 0.1356], ["Al", 0.7687, 0.8722, 0.8634], ["La", 0.6741, 0.9135, 0.132], ["O", 0.8601, 0.2366, 0.4994], ["O", 0.3761, 0.1087, 0.8654], ["O", 0.1482, 0.6828, 0.2771], ["O", 0.0983, 0.9564, 0.9107], ["O", 0.942, 0.0448, 0.5689], ["O", 0.1551, 0.231, 0.8177], ["Al", 0.3521, 0.5527, 0.515], ["Al", 0.6794, 0.6865, 0.2906], ["O", 0.6368, 0.3474, 0.4235], ["O", 0.4525, 0.2109, 0.0842], ["Al", 0.3672, 0.903, 0.1203], ["La", 0.0433, 0.3114, 0.201], ["Al", 0.2165, 0.9079, 0.6282], ["La", 0.6799, 0.6193, 0.952], ["O", 0.5852, 0.7027, 0.1649], ["La", 0.9673, 0.6189, 0.4095], ["O", 0.7038, 0.0076, 0.9105], ["O", 0.2012, 0.432, 0.2468]]}, "structure_after_r2scan": {"lattice_angstrom": [[11.701, -0.06, 0.328], [-0.06, 11.359, -0.263], [0.328, -0.263, 11.129]], "sites_fractional": [["O", 0.6497, 0.1912, 0.604], ["Al", 0.7891, 0.8974, 0.4064], ["O", 0.2681, 0.4267, 0.4613], ["O", 0.2958, 0.8468, 0.9967], ["Al", 0.9944, 0.1554, 0.4702], ["O", 0.5498, 0.5272, 0.8054], ["Al", 0.3144, 0.3961, 0.314], ["O", 0.0316, 0.1157, 0.3183], ["O", 0.2668, 0.5711, 0.6489], ["Al", 0.1673, 0.5824, 0.2108], ["O", 0.6448, 0.8092, 0.8132], ["La", 0.6418, 0.6461, 0.6608], ["O", 0.7973, 0.2506, 0.9703], ["La", 0.4857, 0.8285, 0.4587], ["O", 0.8917, 0.8999, 0.7757], ["O", 0.4834, 0.5233, 0.0393], ["O", 0.2644, 0.8808, 0.4609], ["Al", 0.7163, 0.1564, 0.8704], ["Al", 0.1566, 0.3214, 0.9343], ["O", 0.0684, 0.8444, 0.6412], ["O", 0.5862, 0.2169, 0.8513], ["Al", 0.7776, 0.3662, 0.4801], ["Al", 0.7932, 0.1289, 0.5928], ["O", 0.7453, 0.4395, 0.6218], ["Al", 0.2781, 0.756, 0.334], ["O", 0.2269, 0.0366, 0.6499], ["O", 0.3508, 0.2339, 0.6292], ["O", 0.1645, 0.4559, 0.8683], ["Al", 0.5783, 0.4911, 0.3944], ["Al", 0.177, 0.6019, 0.9198], ["O", 0.7894, 0.7953, 0.0036], ["O", 0.3591, 0.6735, 0.436], ["La", 0.9609, 0.7141, 0.0948], ["O", 0.6684, 0.8345, 0.3392], ["O", 0.3164, 0.642, 0.2093], ["La", 0.9751, 0.1115, 0.8691], ["O", 0.0652, 0.9042, 0.1332], ["La", 0.1345, 0.4004, 0.651], ["O", 0.9808, 0.521, 0.607], ["Al", 0.3302, 0.6824, 0.7321], ["O", 0.9176, 0.3909, 0.8026], ["Al", 0.9783, 0.0116, 0.2113], ["Al", 0.0995, 0.8267, 0.7991], ["O", 0.7888, 0.6054, 0.7916], ["O", 0.6741, 0.5066, 0.2533], ["O", 0.0748, 0.6988, 0.8705], ["O", 0.5062, 0.9339, 0.0434], ["Al", 0.2794, 0.1507, 0.7423], ["Al", 0.4501, 0.2246, 0.9204], ["O", 0.3786, 0.8602, 0.2641], ["O", 0.2725, 0.0323, 0.126], ["O", 0.7241, 0.0109, 0.5004], ["O", 0.3269, 0.2408, 0.2822], ["Al", 0.4549, 0.5887, 0.1813], ["La", 0.5304, 0.3418, 0.6708], ["O", 0.8284, 0.6645, 0.2549], ["O", 0.2094, 0.2536, 0.0569], ["O", 0.3276, 0.6194, 0.8752], ["O", 0.6945, 0.1281, 0.1779], ["O", 0.6195, 0.6413, 0.4372], ["O", 0.4875, 0.4925, 0.5378], ["O", 0.137, 0.6225, 0.0686], ["La", 0.4656, 0.913, 0.8257], ["Al", 0.8896, 0.384, 0.9563], ["O", 0.0138, 0.3149, 0.9982], ["O", 0.8484, 0.3277, 0.1968], ["Al", 0.8322, 0.4888, 0.2289], ["Al", 0.4259, 0.5029, 0.9007], ["Al", 0.8623, 0.4909, 0.7094], ["O", 0.4545, 0.4646, 0.2915], ["O", 0.0028, 0.5233, 0.229], ["O", 0.9343, 0.1048, 0.0978], ["O", 0.8598, 0.812, 0.5113], ["O", 0.4596, 0.7384, 0.6755], ["O", 0.8515, 0.4667, 0.3918], ["Al", 0.9307, 0.8994, 0.6207], ["Al", 0.8146, 0.1984, 0.1177], ["Al", 0.5831, 0.0734, 0.5309], ["La", 0.2908, 0.1196, 0.4615], ["O", 0.8643, 0.9335, 0.2741], ["O", 0.8165, 0.1418, 0.7477], ["O", 0.251, 0.8151, 0.737], ["La", 0.5549, 0.2419, 0.2615], ["O", 0.1143, 0.2299, 0.5167], ["O", 0.8383, 0.5078, 0.0466], ["O", 0.5012, 0.9743, 0.6154], ["O", 0.3925, 0.3544, 0.8674], ["O", 0.5028, 0.1006, 0.406], ["Al", 0.179, 0.9385, 0.0309], ["Al", 0.3111, 0.1816, 0.1304], ["Al", 0.7688, 0.874, 0.8696], ["La", 0.6713, 0.9236, 0.1391], ["O", 0.862, 0.2365, 0.4948], ["O", 0.3701, 0.1076, 0.8525], ["O", 0.1346, 0.6968, 0.3271], ["O", 0.1051, 0.9559, 0.8962], ["O", 0.9381, 0.0427, 0.5639], ["O", 0.1534, 0.2219, 0.8065], ["Al", 0.3499, 0.5453, 0.5156], ["Al", 0.6781, 0.6729, 0.2895], ["O", 0.6377, 0.3502, 0.4236], ["O", 0.4501, 0.2122, 0.0756], ["Al", 0.3745, 0.9052, 0.1173], ["La", 0.049, 0.3117, 0.2107], ["Al", 0.2113, 0.8903, 0.6071], ["La", 0.6759, 0.6062, 0.9731], ["O", 0.5728, 0.6927, 0.1801], ["La", 0.9655, 0.6282, 0.4326], ["O", 0.7318, 0.0171, 0.9327], ["O", 0.2088, 0.4365, 0.2257]]}, "run_times": ["r²SCAN and HSE06 on the channel's crystal in our DFT code (8 atoms): 8 s on 16 vCPUs (Intel Xeon).", "melt and quench of the insulator on the channel with PET-MAD, 10 runs (280 atoms): 1,206 to 1,524 s each on 16 vCPUs (AMD EPYC, Intel Xeon).", "r²SCAN relaxation of the stack in our DFT code, 10 runs (376 atoms): 154 to 512 s each on 16 vCPUs (AMD EPYC, Intel Xeon).", "melt, quench and vibrations of the glass with PET-MAD, on its energy's gradient, 6 runs (110 atoms): 4,251 to 4,314 s each on 4 vCPUs (AMD EPYC).", "r²SCAN relaxation of the glass in our DFT code, 6 runs (110 atoms): 75 to 379 s each on 16 vCPUs (AMD EPYC, Intel Xeon).", "levels of the glass in our DFT code, once with HSE06 and twice with dielectric-dependent PBE0, 6 runs (110 atoms): 180 to 323 s each on 16 vCPUs (AMD EPYC)."]}